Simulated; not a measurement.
{"conductor": "CoSi2 (fluorite)", "space_group": "Fm-3m (225)", "shape": "a free-standing wire along [110]", "atoms_in_the_bare_cut's_repeat": "Co30Si59", "nominal_diameter_nm_at_r²SCAN's_lattice": 1.94, "series": ["The wires of CoSi2 (fluorite) along [110]"], "about": "The ballistic conductance counts the channels that are open along the current, with the atoms at rest. It's the most that this perfect periodic structure could pass, with ideal contacts, and isn't a resistivity: a real line conducts far less once it's longer than a mean free path, and roughness can scatter its surface's states most.", "method": "Plane-wave PAW DFT in VASP, in r²SCAN, PBEsol and RPBE, at 450 eV, with the datasets Si and Co, about 11 Å of vacuum and no dipole correction. The structure is r²SCAN's, and in PBEsol and RPBE it's scaled evenly to that method's own bulk volume, without being relaxed again. The self-consistent run, which gives the work function, has a Gaussian smearing of 0.06 eV, and k-points that span 60 Å or more. In its fixed potential we took the bands and their slopes at 51 k-points in r²SCAN, on a mesh that is 3 times as fine near the Fermi level. Our own script then continued each level linearly across its cell of that mesh, found the chemical potential at 300 K, and averaged the number of open channels over the electrons' energies. The bulk's values are calculated likewise, along the same direction. The nominal diameter and cross-section are those of a cylinder that holds the conductor's atoms at the bulk's mean volume for an atom. The excess energy is at 0 K, over as much of the bulk crystal as its atoms make, with the rest as Co metal. That is a lower bound, as the conductor may form a richer compound before it can stand beside that element. 1 fΩ m² is 10⁻¹⁵ Ω m², and one quantum is 77.5 µS.", "structure_found_by": "Of the round cuts of about this diameter through the crystal, we took the one that breaks the fewest bonds for its girth and keeps near the formula, by a count of bonds and not by DFT. It keeps r²SCAN's bulk lattice along its axis, in the shortest repeat. PBEsol relaxed all its atoms, both as cut and from a shaken start with no symmetry. The shaken one ended no lower, to within 21 meV, so r²SCAN then relaxed the other. Longer repeats and other packings weren't searched, so it needn't be the lowest form, and a real wire might reconstruct or break up. r²SCAN's relaxation has 0.1 eV of smearing, and k-points that span 40 Å or more. With those it also tried a start with parallel moments and one with mixed signs. The cell is 0.007 eV lower with moments, so it was relaxed again with them, and the other methods start from those. Each method's final run also started from larger moments, whose state is taken, with no further relaxation, if it's over 3 meV lower. Another magnetic order may be lower still.", "tests": "Our sums gave free electrons' exact conductance within 1% in one, two and three dimensions, but they can miscount at a node or a small gap, usually upwards, unless the mesh there is very fine. Several metals' bulk conductances are within about 1% of those that a second code, our DFT code, gave by another method, and CoSi's and CuAl2's within 3%. A finer mesh moved most tested bulks' by at most about 1%. In six wires, of Cu, Ru, Mo, NiAl, CoSi and NbAs, a cutoff of 600 eV, 5 Å more vacuum or denser k-points in the self-consistent run moved r²SCAN's conductance by at most 1.3%, its excess energy by 0.2% and its work function by 0.09 eV (2%). Two other settings matter more. ", "lab_check": "The conductance hasn't been checked against measurements. The work functions missed our check, on 24 clean faces of ten elements, in films of 1.5 nm or more, against Derry, Kern and Worth's recommended values (as arXiv:1902.07811 quotes them). On average r²SCAN's were 0.28 eV (5.9%) off, PBEsol's 0.20 eV (4.2%) and RPBE's 0.41 eV (8.7%), mostly too low, where our mark was 5%. Their changes between faces were 38 to 43% off, against a mark of 35%, though about 89% had the right sign.", "doubts": ["Some of these results are doubtful; see the notes after them."], "results": {"r²SCAN": {"ballistic_conductance_along": {"[110]": {"in_quanta_of_2e2_over_h": 23.3, "per_area_of_the_cross_section_per_fOhm_m2": 0.61, "the_bulk's_per_fOhm_m2": 0.799, "over_the_bulk's": 0.764, "quanta_with_the_chemical_potential_shifted_by_eV": {"-0.2": 26.2, "-0.1": 24.1, "+0.1": 23.8, "+0.2": 23.7}, "conductivity_over_the_bulk's_if_all_states_had_one_lifetime": 0.391}}, "density_of_states_at_the_chemical_potential_per_eV_and_atom_of_the_conductor": 0.463, "the_bulk's_density_of_states": 0.32, "work_function_eV": 4.73, "excess_energy_eV_per_atom": 0.329, "excess_energy_per_nominal_surface_J_m2": 2.05, "moments_in_the_atoms'_spheres_muB": "none", "another_state_of_the_spins": {"from": "larger starting moments", "moments_muB": {"least": -0.04, "most": 0.44, "sum": 1.01}}}, "PBEsol": {"lengths_scaled_by": 0.9999, "ballistic_conductance_along": {"[110]": {"in_quanta_of_2e2_over_h": 23.0, "per_area_of_the_cross_section_per_fOhm_m2": 0.603, "the_bulk's_per_fOhm_m2": 0.804, "over_the_bulk's": 0.75, "quanta_with_the_chemical_potential_shifted_by_eV": {"-0.2": 26.8, "-0.1": 24.4, "+0.1": 23.2, "+0.2": 23.7}, "conductivity_over_the_bulk's_if_all_states_had_one_lifetime": 0.373}}, "density_of_states_at_the_chemical_potential_per_eV_and_atom_of_the_conductor": 0.516, "the_bulk's_density_of_states": 0.337, "work_function_eV": 4.71, "excess_energy_eV_per_atom": 0.334, "excess_energy_per_nominal_surface_J_m2": 2.08, "moments_in_the_atoms'_spheres_muB": "none"}, "RPBE": {"lengths_scaled_by": 1.0134, "ballistic_conductance_along": {"[110]": {"in_quanta_of_2e2_over_h": 23.1, "per_area_of_the_cross_section_per_fOhm_m2": 0.588, "the_bulk's_per_fOhm_m2": 0.783, "over_the_bulk's": 0.75, "quanta_with_the_chemical_potential_shifted_by_eV": {"-0.2": 26.6, "-0.1": 24.3, "+0.1": 23.4, "+0.2": 23.7}, "conductivity_over_the_bulk's_if_all_states_had_one_lifetime": 0.364}}, "density_of_states_at_the_chemical_potential_per_eV_and_atom_of_the_conductor": 0.55, "the_bulk's_density_of_states": 0.354, "work_function_eV": 4.54, "excess_energy_eV_per_atom": 0.265, "excess_energy_per_nominal_surface_J_m2": 1.61, "moments_in_the_atoms'_spheres_muB": "none"}}, "agreement_on_the_conductance_per_area": {"[110]": {"range_across_methods_as_percent_of_their_mean": 4, "it_is": "below the bulk's in every method"}}, "inside_the_wire": {"about": "In r²SCAN. The shares of the conductance along [110] weigh each state by its projections on the atoms' spheres, which favour d orbitals.", "a_bond_joins_atoms_of_the_ideal_cut_within_A": 2.76, "percent_of_the_bulk's_bonds_lost": 12, "mean_change_in_a_bond's_length_percent": -0.7, "widest_distance_across_between_nuclei_A": 18.7, "percent_of_atoms_that_lost_a_bond": 42, "percent_of_the_conductance_on_those": 58}, "structure_in_r²SCAN": {"repeat_A": [[3.757, 0.0, 0.0]], "currents'_directions": {"[110]": [1.0, 0.0, 0.0]}, "atoms_A": [["Si", 0.0, 8.178, 13.495], ["Si", 0.0, 6.024, 11.972], ["Co", 0.0, 6.008, 14.268], ["Co", 0.0, 8.183, 11.191], ["Si", 1.878, 7.083, 15.028], ["Si", 1.878, 9.257, 11.952], ["Co", 1.878, 9.247, 14.252], ["Si", 1.878, 4.928, 13.518], ["Si", 1.878, 7.114, 10.424], ["Co", 1.878, 4.942, 11.208], ["Si", 0.0, 10.337, 15.022], ["Si", 0.0, 6.013, 16.577], ["Si", 0.0, 10.361, 10.427], ["Si", 1.878, 9.259, 16.55], ["Si", 1.878, 11.417, 13.497], ["Si", 0.0, 3.837, 15.039], ["Si", 0.0, 8.186, 8.888], ["Co", 1.878, 7.098, 17.324], ["Co", 1.878, 11.428, 11.202], ["Si", 0.0, 3.876, 10.453], ["Si", 1.878, 2.779, 11.976], ["Si", 1.878, 4.943, 8.911], ["Co", 1.878, 2.739, 14.264], ["Co", 1.878, 7.088, 8.113], ["Si", 0.0, 8.174, 18.104], ["Si", 0.0, 12.522, 11.955], ["Co", 0.0, 12.517, 14.259], ["Co", 0.0, 10.345, 17.332], ["Co", 0.0, 3.841, 17.329], ["Co", 0.0, 10.346, 8.128], ["Si", 1.878, 4.928, 18.103], ["Si", 1.878, 11.438, 8.896], ["Si", 0.0, 1.674, 13.496], ["Si", 0.0, 6.009, 7.364], ["Si", 1.878, 2.751, 16.578], ["Si", 1.878, 9.274, 7.352], ["Co", 0.0, 1.729, 11.206], ["Co", 0.0, 3.867, 8.177], ["Si", 0.0, 12.494, 16.547], ["Si", 1.878, 11.405, 18.1], ["Si", 1.878, 13.594, 15.004], ["Si", 1.878, 7.122, 19.623], ["Si", 1.878, 13.603, 10.459], ["Si", 0.0, 1.666, 8.892], ["Si", 1.878, 0.585, 15.037], ["Si", 1.878, 7.102, 5.824], ["Si", 0.0, 10.351, 19.626], ["Si", 0.0, 14.681, 13.499], ["Si", 1.878, 0.662, 10.414], ["Si", 1.878, 2.762, 7.431], ["Co", 0.0, 8.21, 20.396], ["Co", 0.0, 14.696, 11.224], ["Co", 1.878, 13.54, 17.288], ["Si", 0.0, 3.858, 19.633], ["Si", 0.0, 12.525, 7.377], ["Si", 0.0, 1.673, 18.1], ["Si", 0.0, 10.353, 5.827], ["Co", 1.878, 4.961, 20.389], ["Co", 1.878, 13.604, 8.166], ["Si", 0.0, -0.456, 11.914], ["Si", 0.0, 3.81, 5.882], ["Co", 0.0, -0.496, 14.221], ["Co", 0.0, 5.974, 5.076], ["Co", 1.878, 0.587, 17.319], ["Co", 1.878, 9.254, 5.065], ["Si", 0.0, 6.034, 21.05], ["Si", 0.0, 14.586, 8.956], ["Si", 1.878, 15.682, 12.032], ["Si", 1.878, 9.3, 21.057], ["Co", 1.878, 11.491, 20.401], ["Co", 1.878, 15.791, 14.316], ["Co", 1.878, 0.657, 8.182], ["Si", 0.0, -0.391, 16.512], ["Si", 0.0, 8.168, 4.412], ["Si", 0.0, 14.668, 18.085], ["Si", 1.878, 13.562, 19.535], ["Si", 1.878, 15.665, 16.558], ["Si", 1.878, -1.358, 13.381], ["Si", 1.878, 4.897, 4.542], ["Co", 1.878, -1.432, 11.146], ["Co", 1.878, 2.766, 5.21], ["Co", 0.0, 1.694, 20.386], ["Co", 0.0, 12.516, 5.087], ["Si", 1.879, 2.833, 21.031], ["Si", 1.878, 13.502, 5.946], ["Si", 1.879, 0.697, 19.545], ["Si", 1.878, 11.39, 4.427], ["Si", 0.0, 12.444, 21.033], ["Si", 0.0, 16.705, 15.004]], "their_moments_muB": [0.0, 0.0, 0.0, 0.0, 0.0, 0.0, 0.0, 0.0, 0.0, 0.01, 0.0, 0.0, 0.0, 0.0, 0.0, 0.0, 0.0, 0.0, 0.0, 0.0, 0.0, 0.0, 0.01, 0.01, 0.0, 0.0, 0.0, 0.0, 0.0, 0.0, 0.0, 0.0, 0.0, 0.0, 0.0, 0.0, -0.02, -0.02, 0.0, 0.0, 0.0, 0.0, 0.0, 0.0, 0.0, 0.0, 0.0, 0.0, 0.0, 0.0, 0.0, 0.0, 0.0, 0.0, 0.0, 0.0, 0.0, 0.0, 0.0, 0.0, 0.0, -0.02, -0.02, 0.0, 0.0, 0.0, 0.0, 0.0, 0.0, 0.0, 0.0, 0.23, 0.0, 0.0, 0.0, 0.0, 0.0, 0.0, 0.0, 0.21, 0.21, 0.0, 0.0, 0.0, 0.0, 0.0, 0.0, 0.0, 0.0]}, "notes_on_the_results": {"doubts": ["The largest moment in r²SCAN was 0.23 μB in the relaxation, and 0.01 μB in a final run from those moments, with a narrower smearing and denser k-points, so the moments are unsure.", "In r²SCAN two starts ended in different states of the spins. "]}, "run_times": ["r²SCAN relaxation of a bulk crystal, in VASP, 4 runs (2 to 3 atoms): 20 to 175 s each on 16 vCPUs (AMD EPYC).", "r²SCAN bands of a bulk crystal, in VASP (3 atoms): 301 s on 32 vCPUs (AMD EPYC).", "PBEsol relaxation of a bulk crystal, in VASP, 4 runs (2 to 3 atoms): 12 to 57 s each on 16 vCPUs (AMD EPYC).", "PBEsol bands of a bulk crystal, in VASP (3 atoms): 138 s on 32 vCPUs (AMD EPYC).", "RPBE relaxation of a bulk crystal, in VASP, 4 runs (2 to 3 atoms): 9 to 58 s each on 16 vCPUs (AMD EPYC).", "RPBE bands of a bulk crystal, in VASP (3 atoms): 169 s on 32 vCPUs (AMD EPYC).", "PBEsol relaxation of a wire, in VASP, 2 runs (89 atoms): 7,409 to 7,860 s each on 32 vCPUs (AMD EPYC).", "r²SCAN relaxation of a wire, in VASP, 2 runs (89 atoms): 5,758 to 10,373 s each on 32 vCPUs (AMD EPYC, Intel Xeon).", "r²SCAN single point of a wire, in VASP, 3 runs (89 atoms): 10,135 to 50,293 s each on 32 vCPUs (AMD EPYC, Intel Xeon).", "r²SCAN bands of a wire, in VASP (89 atoms): 32,534 s on 32 vCPUs (AMD EPYC).", "r²SCAN single point of a bulk crystal, in VASP, 2 runs (2 to 3 atoms): 71 to 202 s each on 16 vCPUs (AMD EPYC).", "PBEsol bands of a wire, in VASP (89 atoms): 27,545 s on 32 vCPUs (Intel Xeon).", "PBEsol single point of a wire, in VASP (89 atoms): 6,443 s on 32 vCPUs (AMD EPYC).", "PBEsol single point of a bulk crystal, in VASP, 2 runs (2 to 3 atoms): 37 to 54 s each on 16 vCPUs (AMD EPYC).", "RPBE bands of a wire, in VASP (89 atoms): 25,525 s on 32 vCPUs (AMD EPYC).", "RPBE single point of a wire, in VASP (89 atoms): 6,252 s on 32 vCPUs (AMD EPYC).", "RPBE single point of a bulk crystal, in VASP, 2 runs (2 to 3 atoms): 41 to 56 s each on 16 vCPUs (AMD EPYC)."]}